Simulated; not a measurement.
{"formula": "SiO2", "space_group": "Cc", "property": "elastic stiffness", "method": {"name": "r²SCAN, from the stresses under strains of about 1% with the atoms relaxed, at 0 K", "program": "dft", "known_error": "In our tests of r²SCAN on semiconductors and insulators without moments, the bulk modulus was typically 6% from the measured one (167 crystals), and the shear modulus 4%, mostly too high (57)."}, "notes": ["The constants are the independent ones, in Voigt's notation, with x along a and y in the plane of a and b.", "The first three moduli are a polycrystal's, as Hill's means of Reuss's and Voigt's bounds, and they give the sound speeds and the Debye temperature. The hydrostatic bulk modulus is a single crystal's, in the limit of zero pressure. The minimum conductivity is Cahill's estimate of what vibrations alone would carry in the same solid fully disordered, at high temperature, and isn't the crystal's.", "An elastically stable crystal can still have unstable vibrations.", "The remaining notes are on the crystal's structure and ground state.", "The gap in r²SCAN is typically 20 to 30% too narrow, by our tests."], "caution": "Some of these results are doubtful; see the notes after them.", "values": {"bulk_modulus_GPa": 21.3, "shear_modulus_GPa": 24.0, "young_modulus_GPa": 52.3, "poisson_ratio": 0.09, "elastically_stable": true, "elastic_constants_GPa": {"C11": 62.9, "C12": 8.2, "C13": 17.8, "C22": 65.0, "C23": -15.4, "C33": 65.8, "C44": 27.2, "C55": 34.2, "C66": 15.7, "C15": -1.5, "C25": -22.6, "C35": -2.9, "C46": 8.4}, "density_g_per_cm3": 2.22, "hydrostatic_bulk_modulus_GPa": 18.7, "bulk_modulus_bounds_GPa": [18.7, 23.9], "shear_modulus_bounds_GPa": [20.4, 27.6], "universal_anisotropy_index": 2.1, "bulk_over_shear_modulus": 0.89, "young_moduli_along_x_y_z_GPa": [55.0, 43.1, 53.0], "linear_compressibilities_along_x_y_z_per_TPa": [7.28, 25.9, 20.1], "longitudinal_sound_speed_km_per_s": 4.9, "transverse_sound_speed_km_per_s": 3.29, "mean_sound_speed_km_per_s": 3.59, "debye_temperature_K": 434, "minimum_lattice_thermal_conductivity_W_per_m_K": 1.1}, "measured": ["Measured on SiO2 (amorphous): Debye temperature 498.5 K (298 K, from elastic constants, ultrasonic pulse).", "Measured on SiO2 (quartz, P3121): Debye temperature 560 K (single crystal, low-temperature limit).", "Measured on SiO2 (amorphous): Poisson's ratio 0.17.", "Measured on SiO2 (amorphous): Poisson's ratio 0.17 (glass).", "Measured on SiO2 (amorphous): Young's modulus 70 GPa (bulk).", "Measured on SiO2 (amorphous, fused silica): Young's modulus 72 GPa (fibre).", "Measured on SiO2 (amorphous, fused quartz): Young's modulus 73.1 GPa.", "Measured on SiO2 (amorphous, vitreous silica): bulk modulus 37.4 GPa (298 K).", "Measured on SiO2 (amorphous, fused silica): bulk modulus 37 GPa (approximate value).", "Measured on SiO2 (rutile-type (stishovite), P42/mnm): bulk modulus 302 GPa (ultrasonic interferometry).", "Measured: density 2.26 g/cm³ (low tridymite (monoclinic)).", "Measured: density 2.27 g/cm³ (tridymite (monoclinic)).", "Measured: density 2.3 g/cm³ (tridymite).", "Measured on SiO2 (amorphous): longitudinal speed of sound 5968 m/s, or 5.968 km/s (293 K).", "Measured on SiO2 (amorphous): longitudinal speed of sound 5968 m/s (293 K).", "Measured on SiO2 (amorphous): longitudinal speed of sound 5.95 km/s.", "Measured on SiO2 (C2/c): mean speed of sound 5.042 km/s (measured elastic constants).", "Measured on SiO2 (amorphous, vitreous): shear modulus 31 GPa (298 K).", "Measured on SiO2 (amorphous, fused silica): shear modulus 31.2 GPa (listed as c44 of the isotropic solid).", "Measured on SiO2 (amorphous): shear modulus 31.4 GPa (296 K).", "Measured on SiO2 (amorphous): transverse speed of sound 3.76 km/s.", "Measured on SiO2 (amorphous, fused quartz): transverse speed of sound 3764 m/s.", "Measured on SiO2 (α-quartz, P3121): transverse speed of sound 3.94 km/s."], "structure": {"cell": {"a": 5.053, "b": 8.613, "c": 8.282, "beta": 91.94}, "sites": [["Si", "4a", 0, 0.1262, 0], ["Si", "4a", 0.0026, 0.2096, 0.6257], ["O", "4a", 0.2995, 0.1562, 0.0661], ["O", "4a", 0.301, 0.2705, 0.6041], ["O", "4a", 0.4402, 0.4433, 0.0183], ["O", "4a", 0.4624, 0.328, 0.313]], "relaxed_in": "r²SCAN", "starting_structure": "a calculated one from the Materials Project"}, "ground_state": {"method": "r²SCAN", "program": "dft", "energy_above_hull_meV_per_atom": 8, "magnetic_order": "none"}, "notes_on_the_results": {"notes": ["The crystal is so anisotropic that its polycrystal's shear modulus, and what follows from that, is only a rough guide.", "The remaining notes are on the crystal's structure and ground state.", "The crystal lies 8 meV per atom above another structure of this formula, a measured one (COD 9005017) in space group P3_221."]}, "run_times": {"this_property": ["r²SCAN relaxation in a fixed cell for the elastic constants, 9 runs (12 atoms, 108 k-points): from 8 s (5 steps) to 25 s (7 steps) on 16 vCPUs, summing to 2.1 min."]}}